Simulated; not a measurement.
{"formula": "LaNbO4", "space_group": "I4_1/a", "property": "point defect", "of": {"defect": "O vacancy"}, "method": {"name": "r²SCAN supercell at one k-point, searched from several starting structures in PBEsol, corrected for its size, and set against HSE06's band edges", "program": "VASP 6.6.1, with our DFT code for the band edges and the permittivity, our DFT code for the search for higher spins, and pydefect 0.10.1 for the correction", "known_error": "Seven anion vacancies' levels were 0.6 eV from measured ones on average; formation energies were 0.5 eV off for Schottky and Frenkel pairs, nearly all in halides, and a like calculation of neutral oxygen vacancies was 0.8 eV off."}, "notes": ["Charges from +2 to −2 were calculated, in a supercell of 60 atoms whose images lie 10.3 Å apart. There, at one mean-value k-point, away from Γ, VASP relaxed ten defect structures with PBEsol, and then, with r²SCAN, the best at each charge that the defect held. A relaxation stops, often at its first step in the second functional, once it is predicted to gain under 4 meV more in the first or 8 meV in the second, and that gain is counted. One that runs out of steps may have up to 50 meV left. The size correction (after Kumagai and Oba) uses a static permittivity of 13.6 to 18.4 by axis.", "The remaining notes are on the crystal's structure and ground state.", "In a wide-gap oxide of Ti, V, Nb, Ta, Mo or W, the gap in r²SCAN is typically 0 to 15% below the measured edge of absorption, by our tests."], "caution": "Some of these results are doubtful; see the notes after them.", "values": {"host_band_gap_eV": 5.78, "stable_charges": [2, 1, 0, -1, -2], "transition_levels": [{"charges": "+2/+1", "above_valence_band_eV": 3.46, "below_conduction_band_eV": 2.32}, {"charges": "+1/0", "above_valence_band_eV": 3.98, "below_conduction_band_eV": 1.79}, {"charges": "0/-1", "above_valence_band_eV": 5.02, "below_conduction_band_eV": 0.76}, {"charges": "-1/-2", "above_valence_band_eV": 5.27, "below_conduction_band_eV": 0.51}], "formation_energy_with_fermi_level_at_valence_band_top_eV": {"+2": -5.53, "+1": -2.07, "0": 1.91, "-1": 6.93, "-2": 12.2}, "formation_energy_with_fermi_level_in_mid_gap_eV": 0.25, "growth_for_these_energies": {"favours_the_defect": "most", "chemical_potentials_from_elements_at_0_K_eV": {"O": -4.3}, "in_equilibrium_with": ["solid La₃NbO₇ from the Materials Project", "solid LaNb₃O₆ from our own calculations"]}, "opposite_growth": {"chemical_potentials_from_elements_at_0_K_eV": {"O": -1.1}, "in_equilibrium_with": ["O₂ gas at 1000 K and 1 bar"], "adds_to_formation_energy_eV": 3.2}, "unpaired_electrons": {"+2": 0, "+1": 1, "0": 0, "-1": 1, "-2": 2}, "capture_of_a_carrier": {"charge_before": 1, "captures": "hole", "zero_phonon_line_eV": 3.46, "relaxation_energy_eV": 1.49, "mean_phonon_energy_meV": 41, "huang_rhys_factor": null, "classical_barrier_to_nonradiative_capture_eV": 0.65, "emission_peak_if_radiative_eV": 1.97, "emission_width_at_300_K_eV": 0.72}}, "structure": {"origin_choice": 2, "cell": {"a": 5.406, "c": 11.625}, "sites": [["La", "4a", 0, 0.25, 0.125], ["Nb", "4b", 0, 0.25, 0.625], ["O", "16f", 0.1609, 0.0067, 0.7109]], "relaxed_in": "r²SCAN", "starting_structure": "a calculated one from the Materials Project"}, "ground_state": {"method": "r²SCAN", "program": "our DFT code", "energy_above_hull_meV_per_atom": 0, "magnetic_order": "none"}, "notes_on_the_results": {"notes": ["Aligned by the mean electrostatic potential, HSE06's valence-band top lies 0.69 eV below r²SCAN's, and its conduction-band bottom 0.45 eV above r²SCAN's, whose gap is 4.63 eV with the supercell's settings. Unless it is said below, a deep level stays put while those edges move, so its depth changes by that edge's shift.", "At a charge of +2, its nearest Nb (at first 1.87 Å away) moves about 0.9 Å outwards. At a charge of +1, with one unpaired electron and 75% of the atoms' spin on one Nb, its nearest Nb (at first 1.87 Å away) moves by under 0.05 Å on average. At a charge of 0, its nearest Nb (at first 1.87 Å away) moves about 0.05 Å inwards. At a charge of −1, with one unpaired electron and 82% of the atoms' spin on one Nb, its nearest Nb (at first 1.87 Å away) moves about 0.15 Å inwards. At a charge of −2, with two unpaired electrons and 83% of the atoms' spin on two Nb, its nearest Nb (at first 1.87 Å away) moves about 0.15 Å inwards.", "Where a closed shell's last filled and first empty orbitals lay close in energy and were at least partly localised, our DFT code relaxed it in r²SCAN both without spin and as a triplet. For the charge of −2, where they lay 0.34 eV apart, the triplet was then relaxed in VASP too, and there it lies 0.21 eV lower than the closed shell, and so takes its place. No state with opposed spins and no net moment was sought.", "At a charge of +1 the defect can capture a hole from the valence-band top, which frees 3.46 eV. The atoms then move, by 10.1 amu^½ Å in mass-weighted distance, and give 1.49 eV to phonons, so the emission peaks at 1.97 eV. Of that relaxation, 0.42 eV is the correction for the cell's size, mostly for the ions' polarisation beyond it. The motion and its forces are only those within the cell. By the forces that set off that motion, the phonons' mean energy is 41 meV, and so the Huang–Rhys factor is 37. That makes the band 0.58 eV wide at half its height in the cold, and 0.72 eV at 300 K. The two states' parabolas cross 0.65 eV up, which is the classical barrier to capture without light. Any error in HSE06's gap passes into these energies. Stiff modes rule the phonons' mean energy, and far softer ones the atoms' motion, so that Huang–Rhys factor can't be trusted. The hole is taken from its band's edge, though by this method it first traps itself in this crystal, by 0.49 eV, which would lower the zero-phonon line by as much. In our tests in GaN, this method's emission peaks were 0.15 to 0.9 eV too low.", "O₂ is taken as no richer than at 1000 K and 1 bar, and all else is at 0 K. With the Fermi level less than 2.77 eV above the valence-band top its energy is below zero, so it would form until it had pushed the Fermi level back.", "By this method, the last electron at a charge of −1 and −2 is bound hardly more deeply, if at all, than one that traps itself in the perfect crystal, which gains 0.74 eV with its self-interaction avoided. So it may belong or pass to the host, and those charges may not be stable. Each charge's spin was chosen in PBEsol, unless a triplet was run as above, and at a k-point that splits degenerate levels, so a higher one may be the true one. In such a compound of Nb, HSE06's gap may be too wide as well as too narrow, and the levels' depths err with it. The edges' error also passes into the formation energies of charged states, and of those with a shallow or localised carrier."]}, "run_times": {"this_property": ["Our DFT code, r²SCAN single point (12 atoms, 75 k-points): 7 s on 4 vCPUs (AMD EPYC).", "Our DFT code, HSE06 single point with band energies (12 atoms, 32 k-points, bands at 4 k-points): 38 s on 16 vCPUs (AMD EPYC).", "Our DFT code, r²SCAN single point with band energies (12 atoms, 128 k-points, bands at 4 k-points): 9 s on 4 vCPUs (AMD EPYC).", "Our DFT code, r²SCAN DFPT Γ-point phonons, permittivity and Born charges with their ground state (12 atoms, 75 k-points, further k-points of its own for the field's response): 29 s on 16 vCPUs (AMD EPYC).", "pydefect, finite-size charge corrections, 16 runs: 2 to 4 s each on 4 vCPUs (AMD EPYC), summing to 45 s.", "Our DFT code, r²SCAN relaxation of a supercell's atoms, to compare its spins, 2 runs (59 atoms, 1 k-point): 3.8 min (5 steps) and 12 min (spin-polarised, 8 steps) on 4 vCPUs (Intel Xeon).", "Its runs, timed or not, include those on the perfect crystal, and any on an element, but not those behind its hull of competing phases."]}}